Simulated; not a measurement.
{"formula": "MnPdTeO6", "space_group": "P-31c", "property": "infrared spectrum", "method": {"name": "r²SCAN+U (U = 1.7 eV on Mn), from the harmonic vibrations at Γ and the Born charges, with those charges from Berry phases, and with the electronic permittivity in HSE06", "program": "dft", "known_error": "In our tests of r²SCAN on 200 measured infrared and Raman lines of 41 crystals, half of the frequencies were within 1.6% and nine in ten within 7%, soft ones worst, but no intensity was compared with a measurement; none of those tests was on a magnet."}, "notes": ["In our tests HSE06's electronic permittivity was 5% below the measured one in MnO, and 7 to 25% below PBEsol+U's in four oxides.", "By symmetry, the optical modes are 3A1g + 8Eg, seen in Raman spectra alone; 5A2u + 9Eu, seen in infrared spectra alone; and 4A1u + 5A2g, seen in neither.", "Only a few kinds of bond are examined in naming a mode's motion, so it may also stretch others.", "The magnetic order has less symmetry than the atoms, and the modes are averaged over its domains, so any splitting that it causes is left out.", "The lines are at their harmonic, transverse frequencies. Stability away from Γ wasn't calculated. Intensities are areas, averaged over directions and for a mole of the formula as it's written. A relative one has the largest as 100, and is null where symmetry forbids the line. Brackets give the direction of the field that is absorbed. Only the main shares of the kinetic energy are given.", "The values leave out spin–orbit coupling.", "The remaining notes are on the crystal's structure and ground state.", "In our tests on oxides of divalent Mn or Ni, the gap in r²SCAN with a U was mostly too narrow, by up to 1.8 eV.", "r²SCAN+U can choose the wrong magnetic order, or give one to a crystal that really has none."], "caution": "The crystal's structure or ground state is in some doubt; see the notes after the results.", "structure": {"cell": {"a": 5.121, "c": 9.242}, "sites": [["Mn", "2b", 0, 0, 0], ["Pd", "2c", "1/3", "2/3", 0.25], ["Te", "2d", "2/3", "1/3", 0.25], ["O", "12i", 0.0089, 0.3587, 0.6347]], "relaxed_in": "r²SCAN+U (U = 1.7 eV on Mn)", "starting_structure": "a calculated one from the Alexandria database"}, "values": {"infrared_active_lines": 14, "strongest_line_cm-1": 517, "its_intensity_km_per_mol": 3273, "total_intensity_km_per_mol": 5492, "highest_polar_longitudinal_frequency_cm-1": 687, "lines": [{"frequency_cm-1": 75, "symmetry": "Eg", "relative_intensity": null, "raman_active": true, "kinetic_energy": "Te 39%, Pd 34%, O 27%"}, {"frequency_cm-1": 122, "symmetry": "A2g", "relative_intensity": null, "raman_active": false, "kinetic_energy": "Te 43%, Pd 33%, O 24%"}, {"frequency_cm-1": 155, "symmetry": "Eu (⊥ c)", "relative_intensity": 0, "raman_active": false, "kinetic_energy": "Mn 96%"}, {"frequency_cm-1": 165, "symmetry": "A2u (∥ c)", "relative_intensity": 7, "raman_active": false, "kinetic_energy": "Mn 58%, Pd 20%, O 20%"}, {"frequency_cm-1": 178, "symmetry": "Eu (⊥ c)", "relative_intensity": 9, "raman_active": false, "kinetic_energy": "Mn 85%"}, {"frequency_cm-1": 186, "symmetry": "A2g", "relative_intensity": null, "raman_active": false, "kinetic_energy": "Pd 48%, Te 43%"}, {"frequency_cm-1": 202, "symmetry": "A2u (∥ c)", "relative_intensity": 0, "raman_active": false, "kinetic_energy": "Te 48%, Pd 26%, Mn 20%"}, {"frequency_cm-1": 216, "symmetry": "A1u", "relative_intensity": null, "raman_active": false, "kinetic_energy": "Mn 99%"}, {"frequency_cm-1": 233, "symmetry": "Eu (⊥ c)", "relative_intensity": 0, "raman_active": false, "kinetic_energy": "O 95%"}, {"frequency_cm-1": 265, "symmetry": "A2u (∥ c)", "relative_intensity": 0, "raman_active": false, "kinetic_energy": "O 81%"}, {"frequency_cm-1": 271, "symmetry": "Eg", "relative_intensity": null, "raman_active": true, "kinetic_energy": "O 89%"}, {"frequency_cm-1": 283, "symmetry": "A2g", "relative_intensity": null, "raman_active": false, "kinetic_energy": "O 97%"}, {"frequency_cm-1": 318, "symmetry": "Eu (⊥ c)", "relative_intensity": 14, "raman_active": false, "kinetic_energy": "Te 49%, O 27%, Pd 22%"}, {"frequency_cm-1": 321, "symmetry": "Eg", "relative_intensity": null, "raman_active": true, "kinetic_energy": "Te 46%, O 27%, Pd 27%"}, {"frequency_cm-1": 344, "symmetry": "Eu (⊥ c)", "relative_intensity": 2, "raman_active": false, "kinetic_energy": "O 76%, Pd 23%"}, {"frequency_cm-1": 355, "symmetry": "A1u", "relative_intensity": null, "raman_active": false, "kinetic_energy": "O 99%"}, {"frequency_cm-1": 367, "symmetry": "Eg", "relative_intensity": null, "raman_active": true, "kinetic_energy": "O 84%, Pd 16%"}, {"frequency_cm-1": 376, "symmetry": "A1g", "relative_intensity": null, "raman_active": true, "kinetic_energy": "O 100%"}, {"frequency_cm-1": 517, "symmetry": "Eu (⊥ c)", "relative_intensity": 100, "raman_active": false, "kinetic_energy": "O 81%, Pd 17%", "motion": "stretches Pd–O"}, {"frequency_cm-1": 520, "symmetry": "Eg", "relative_intensity": null, "raman_active": true, "kinetic_energy": "O 87%", "motion": "stretches Pd–O"}, {"frequency_cm-1": 539, "symmetry": "Eg", "relative_intensity": null, "raman_active": true, "kinetic_energy": "O 97%", "motion": "stretches Pd–O"}, {"frequency_cm-1": 549, "symmetry": "A2g", "relative_intensity": null, "raman_active": false, "kinetic_energy": "O 92%", "motion": "stretches Te–O and Pd–O"}, {"frequency_cm-1": 553, "symmetry": "Eu (⊥ c)", "relative_intensity": 0, "raman_active": false, "kinetic_energy": "O 99%", "motion": "stretches Pd–O"}, {"frequency_cm-1": 560, "symmetry": "A1g", "relative_intensity": null, "raman_active": true, "kinetic_energy": "O 100%", "motion": "stretches Pd–O"}, {"frequency_cm-1": 562, "symmetry": "A2u (∥ c)", "relative_intensity": 0, "raman_active": false, "kinetic_energy": "O 92%", "motion": "stretches Te–O and Pd–O"}, {"frequency_cm-1": 568, "symmetry": "A1u", "relative_intensity": null, "raman_active": false, "kinetic_energy": "O 100%", "motion": "stretches Pd–O"}, {"frequency_cm-1": 586, "symmetry": "Eg", "relative_intensity": null, "raman_active": true, "kinetic_energy": "O 95%", "motion": "stretches Te–O"}, {"frequency_cm-1": 587, "symmetry": "Eu (⊥ c)", "relative_intensity": 6, "raman_active": false, "kinetic_energy": "O 96%", "motion": "stretches Te–O"}, {"frequency_cm-1": 605, "symmetry": "A2u (∥ c)", "relative_intensity": 20, "raman_active": false, "kinetic_energy": "O 76%"}, {"frequency_cm-1": 643, "symmetry": "Eg", "relative_intensity": null, "raman_active": true, "kinetic_energy": "O 92%", "motion": "stretches Te–O"}, {"frequency_cm-1": 646, "symmetry": "A1g", "relative_intensity": null, "raman_active": true, "kinetic_energy": "O 100%", "motion": "stretches Te–O"}, {"frequency_cm-1": 649, "symmetry": "A1u", "relative_intensity": null, "raman_active": false, "kinetic_energy": "O 99%", "motion": "stretches Te–O"}, {"frequency_cm-1": 656, "symmetry": "Eu (⊥ c)", "relative_intensity": 7, "raman_active": false, "kinetic_energy": "O 93%", "motion": "stretches Te–O"}, {"frequency_cm-1": 662, "symmetry": "A2g", "relative_intensity": null, "raman_active": false, "kinetic_energy": "O 79%", "motion": "stretches Pd–O and Te–O"}]}, "ground_state": {"method": "r²SCAN+U", "program": "dft", "energy_above_hull_meV_per_atom": 0, "magnetic_order": "antiferromagnetic"}, "notes_on_the_results": {"notes": ["The Born charges, as means over directions and each element's atoms, are 2.95 for Mn, 2.68 for Pd, 4.90 for Te and −1.75 for O. A line's dipole needn't follow from the mean Born charges, since their principal values run from 1.52 to 3.26 for Pd, from 2.44 to 6.12 for Te and from −2.82 to −0.81 for O.", "The remaining notes are on the crystal's structure and ground state.", "A non-collinear magnetic order, of which none was calculated, is likely to be lower."]}, "run_times": {"this_property": ["r²SCAN+U finite-difference Γ-point phonons with their ground state (72 atoms, 3×3×3 k-mesh, spin-polarised): 2.0 h on 16 vCPUs (Intel Xeon).", "r²SCAN+U single point with Berry-phase polarisation, 55 runs (72 atoms, 36 k-points, spin-polarised): 73 s to 4.1 min each on 16 vCPUs, summing to 2.0 h.", "HSE06 single point (72 atoms, 6 k-points, spin-polarised): 2.6 min on 16 vCPUs (AMD EPYC).", "HSE06 DFPT permittivity and Born charges with their ground state (72 atoms, 6 k-points, further k-points of its own for the field's response, spin-polarised): 69 min on 32 vCPUs (Intel Xeon).", "Together these used 101 vCPU-hours."]}}